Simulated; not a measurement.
{"formula": "Cs2S2O3·H2O", "space_group": "C2/m", "property": "electronic permittivity and Born charges", "method": {"name": "HSE06 perturbation theory, with the ions held, on the structure from r²SCAN", "program": "dft", "known_error": "In our tests of HSE06 on 19 crystals without moments, the electronic permittivity was typically 2% from the measured one, and at worst 35% too low, but no tested crystal was molecular or hydrogen-bonded."}, "notes": ["The indices and the reflectance, at normal incidence, hold well below the gap and above the vibrations, and the polarisability is by Clausius and Mossotti's relation. A single permittivity is a mean over directions, and the single index and the reflectance follow from the mean electronic permittivity. The principal indices are listed lowest first, and the birefringence is their spread.", "Tensors have x along a and y in the plane of a and b, and a Born tensor is that of the atom at its site's listed position, with a row for each direction of the field. An element's sites are numbered in the structure's order.", "The structure's stability wasn't tested in HSE06.", "The remaining notes are on the crystal's structure and ground state.", "The gap in r²SCAN is typically 20 to 30% too narrow, by our tests."], "values": {"electronic_permittivity": 2.66, "refractive_index": 1.63, "principal_refractive_indices": [1.598, 1.627, 1.667], "birefringence": 0.069, "reflectance_below_the_gap": 0.057, "electronic_polarisability_Å3_per_formula_unit": 15.6, "electronic_permittivity_tensor": [[2.56, 0, -0.05], [0, 2.65, 0], [-0.05, 0, 2.77]], "born_charges_e": [{"site": "Cs1", "mean": 1.43, "tensor": [[1.38, 0, -0.05], [0, 1.48, 0], [-0.02, 0, 1.42]]}, {"site": "Cs2", "mean": 1.3, "tensor": [[1.46, 0, 0.06], [0, 1.32, 0], [0.05, 0, 1.13]]}, {"site": "H", "mean": 0.53, "tensor": [[0.32, -0.26, -0.03], [-0.31, 0.94, 0.02], [-0.07, 0.1, 0.32]]}, {"site": "S1", "mean": -1.21, "tensor": [[-0.91, 0, 0.01], [0, -1.26, 0], [-0.05, 0, -1.44]]}, {"site": "S2", "mean": 3.17, "tensor": [[2.75, 0, -0.2], [0, 2.82, 0], [0.05, 0, 3.93]]}, {"site": "O1", "mean": -1.13, "tensor": [[-0.82, 0, 0.05], [0, -1.65, 0], [0.1, 0, -0.92]]}, {"site": "O2", "mean": -1.52, "tensor": [[-1.93, 0, -0.39], [0, -1.09, 0], [-0.71, 0, -1.54]]}, {"site": "O3", "mean": -1.55, "tensor": [[-1.29, 0.51, 0.29], [0.47, -1.75, -0.42], [0.35, -0.63, -1.61]]}]}, "structure": {"cell": {"a": 11.281, "b": 5.82, "c": 11.259, "beta": 95.15}, "sites": [["Cs", "4i", 0.1521, 0, 0.4215], ["Cs", "4i", 0.2289, 0, 0.8509], ["H", "8j", 0.0493, 0.1341, 0.1154], ["S", "4i", 0.4544, 0, 0.1296], ["S", "4i", 0.4665, 0, 0.3119], ["O", "4i", 0.1017, 0, 0.1206], ["O", "4i", 0.4055, 0, 0.6467], ["O", "8j", 0.0926, 0.2906, 0.6488]], "relaxed_in": "r²SCAN", "starting_structure": "a calculated one from the Materials Project"}, "ground_state": {"method": "r²SCAN", "program": "dft", "energy_above_hull_meV_per_atom": 28, "magnetic_order": "none"}, "run_times": {"this_property": ["HSE06 single point (20 atoms, 9 k-points): 10 s on 16 vCPUs (AMD EPYC).", "HSE06 DFPT permittivity and Born charges with their ground state (20 atoms, 9 k-points, further k-points of its own for the field's response): 53 s on 16 vCPUs (AMD EPYC).", "Together these used 17 vCPU-minutes."]}}